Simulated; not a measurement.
{"formula": "Li6NBr3", "space_group": "Ibca", "property": "point defect", "of": {"defect": "interstitial H"}, "method": {"name": "DD-RSH-CAM supercell at one k-point, with the atoms held where r²SCAN left them after a search in PBEsol, and corrected for its size", "program": "VASP 6.6.1, with our DFT code for the band gap and the permittivities, and pydefect 0.10.1 for the correction", "known_error": "Hydrogen's levels were 0.13 eV from measured ones on average in eight semiconductors, though in wide gaps it came out deep where a shallow state is also seen."}, "notes": ["Charges from +1 to −1 were calculated, in a supercell of 80 atoms whose images lie 11.4 Å apart. There, at one mean-value k-point, away from Γ, VASP relaxed 14 defect structures with PBEsol, and then, with r²SCAN, the best at each charge that the defect held. A relaxation stops, often at its first step in the second functional, once it is predicted to gain under 4 meV more in the first or 8 meV in the second, and that gain is counted. One that runs out of steps may have up to 50 meV left. The size correction (after Kumagai and Oba) uses a static permittivity of 8.0 to 8.2 by axis.", "Only its likeliest places were calculated, so a lower one may have been missed. Only the nearest neighbours are listed, so longer bonds may be left out.", "The remaining notes are on the crystal's structure and ground state.", "The gap in r²SCAN is typically 20 to 30% too narrow, by our tests."], "structure": {"cell": {"a": 11.409, "b": 11.508, "c": 22.569}, "sites": [["Li", "16f", 0.0649, 0.1058, 0.0578], ["Li", "16f", 0.1066, 0.1114, 0.4646], ["Li", "16f", 0.1123, 0.0667, 0.9465], ["Li", "16f", 0.1358, 0.142, 0.2191], ["Li", "16f", 0.1462, 0.1792, 0.8067], ["Li", "16f", 0.1839, 0.1442, 0.6934], ["N", "8a", 0, 0, 0], ["N", "8b", 0.25, 0.25, 0.25], ["Br", "8c", 0.4713, 0, 0.25], ["Br", "8d", 0.25, 0.2306, 0], ["Br", "8e", 0, 0.25, 0.1368], ["Br", "8e", 0, 0.25, 0.3857], ["Br", "16f", 0.231, 0.0102, 0.127]], "relaxed_in": "r²SCAN", "starting_structure": "a calculated one from the Materials Project"}, "values": {"host_band_gap_eV": 4.94, "stable_charges": [1, -1], "transition_levels": [{"charges": "+1/-1", "above_valence_band_eV": 3.55, "below_conduction_band_eV": 1.39}]}, "ground_state": {"method": "r²SCAN", "program": "our DFT code", "energy_above_hull_meV_per_atom": 8, "magnetic_order": "none"}, "notes_on_the_results": {"notes": ["VASP then ran DD-RSH-CAM on three of the defect's structures and on the perfect cell, with the atoms held. Those are the states that were stable in r²SCAN or might become so, and the hybrid hasn't tested any other charge. The valence-band top is the perfect cell's highest level, moved by r²SCAN's step from its k-point to the true top, and the gap of 4.9 eV is DD-RSH-CAM's by our DFT code. DD-RSH-CAM's share of exact exchange falls from 100% at short range to 31% at long range, which is the inverse of the crystal's electronic permittivity, and is half way between at 0.4 Å.", "As the Fermi level rises through the gap, the defect's charge goes from +1 to −1. (+1/−1) lies 3.55 eV above the valence-band top and 1.39 eV below the conduction-band bottom. It takes more than one electron at once (negative U), and there the charge 0 lies 1.31 eV higher by a hydrogen-like estimate.", "Counting from the valence-band top, the study from r²SCAN's energies, in HSE06's gap of 3.5 eV, has (+1/−1) at 2.52 eV. That puts (+1/−1) 0.97 eV below HSE06's conduction-band bottom.", "At a charge of +1, it has 1 N at 1.03 Å. At a charge of −1, it has 4 Li at 1.82 Å."]}, "run_times": {"this_property": ["Our DFT code, r²SCAN DFPT permittivity and Born charges with their ground state (80 atoms, 16 k-points, further k-points of its own for the field's response): 81 s on 16 vCPUs (AMD EPYC).", "Our DFT code, RPA@r²SCAN dielectric matrix at one q-point with its ground state (80 atoms, 1 k-point, 6,181 empty bands, 100 eV screening cutoff): 18 min on 16 vCPUs (AMD EPYC).", "Our DFT code, DD-RSH-CAM single point (80 atoms, 4 k-points): 6.5 min on 32 vCPUs (AMD EPYC).", "Our DFT code, r²SCAN single point (80 atoms, 9 k-points): 12 s on 16 vCPUs (AMD EPYC).", "Our DFT code, HSE06 single point (80 atoms, 4 k-points): 5.3 min on 32 vCPUs (AMD EPYC).", "Our DFT code, r²SCAN single point with band energies (80 atoms, 16 k-points, bands at 4 k-points): 20 s on 16 vCPUs (AMD EPYC).", "Our DFT code, r²SCAN DFPT Γ-point phonons, permittivity and Born charges with their ground state (80 atoms, 16 k-points, further k-points of its own for the field's response): 9.6 min on 16 vCPUs (AMD EPYC).", "pydefect, finite-size charge corrections, 16 runs: 2 to 4 s each on 4 vCPUs (AMD EPYC), summing to 42 s.", "Its runs, timed or not, include those on the perfect crystal, and the semilocal search for the defect's structures."]}}